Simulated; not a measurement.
{"formula": "MgZnO2", "space_group": "Pmc2_1", "property": "surface energy and band edges", "of": {"face": "(0 1 0)", "termination": "ZnO, with MgO at 0.93 Å beneath it as cut"}, "method": {"name": "r²SCAN on a slab, with HSE06 for the band edges that are marked so", "program": "dft", "known_error": "In our tests on ten faces, ionisation energies were on average 0.4 eV off in HSE06 and 0.8 in r²SCAN, and up to 1.1 and 1.7 too low (MgO), and seven faces' affinities 0.3 and 0.4 eV off on average, and up to 0.9 and 1.2; the surface energy is untested."}, "notes": ["The band edges are the crystal's own, and leave out the face's states in the gap.", "The cut breaks 11.9 Zn–O (1.97 Å) bonds per nm², for the two new faces together.", "The slab is bare and stoichiometric. A learned potential (PET-OMat) chose its cut and starting positions, from which r²SCAN relaxed it, with its middle held. A reconstruction may have been missed.", "The remaining notes are on the crystal's structure and ground state.", "The gap in r²SCAN is typically 20 to 30% too narrow, by our tests."], "values": {"surface_energy_J_per_m2": 1.16, "ionisation_energy_eV": 6.65, "electron_affinity_eV": 3.99, "ionisation_energy_hse06_eV": 7.45, "electron_affinity_hse06_eV": 3.59, "gap_at_face_eV": 2.51, "filled_surface_states_above_valence_top_eV": 0.15, "tensile_surface_stress_averaged_over_directions_N_per_m": -1.5, "outer_atoms_move_out_from_slab_middle_A": {"O": -0.06, "Zn": -0.31}}, "structure": {"cell": {"a": 3.265, "b": 5.614, "c": 5.153}, "sites": [["Mg", "2a", 0, 0.1706, 0], ["Zn", "2b", 0.5, 0.3329, 0.5002], ["O", "2a", 0, 0.1638, 0.6163], ["O", "2b", 0.5, 0.3324, 0.1146]], "relaxed_in": "r²SCAN", "starting_structure": "an ordered model of a disordered alloy, made by putting other elements into a structure from the Materials Project or the Crystallography Open Database and relaxing it with the learned potential PET-OMat", "slab": {"atoms": 32, "thickness_A": 22.5, "surface_cell": {"a": 3.26, "b": 5.15, "gamma": 90.0}}}, "ground_state": {"method": "r²SCAN", "program": "dft", "energy_above_hull_meV_per_atom": 51, "magnetic_order": "none"}, "run_times": {"this_property": ["The learned potential PET-OMat, first guess at the structure, which DFT may not use (8 atoms): 9 s on 4 vCPUs (Intel Xeon).", "The learned potential PET-OMat, screening and relaxations of candidate slabs, 3 runs (at most 128 atoms): from 31 s (1 face) to 3.1 min (13 faces) on 16 vCPUs, summing to 4.7 min.", "r²SCAN relaxation in a fixed cell, 5 runs (cell with vacuum): from 9 s (32 atoms, 20 k-points, 4 steps) to 19 s (48 atoms, 12 k-points, 4 steps) on 16 vCPUs (AMD EPYC), summing to 70 s.", "r²SCAN relaxation in a fixed cell (32 atoms, 12 k-points, cell with vacuum, 4 steps): 25 s on 4 vCPUs (AMD EPYC 9R45).", "r²SCAN single point, 10 runs: from 7 s (8 atoms, 140 k-points) to 55 s (32 atoms, 16 k-points, cell with vacuum) on 4 vCPUs, summing to 3.7 min.", "r²SCAN single point, 3 runs (48 atoms, 16 k-points, cell with vacuum): 19 to 20 s each on 16 vCPUs (AMD EPYC), summing to 58 s.", "r²SCAN single point with band energies, 3 runs (cell with vacuum): from 26 s (48 atoms, 16 k-points, bands at 22 k-points) to 39 s (32 atoms, 28 k-points, bands at 37 k-points) on 16 vCPUs, summing to 1.7 min.", "r²SCAN single point with band energies, 2 runs (8 atoms, bands at 1 k-point): 7 s (108 k-points) and 7 s (64 k-points) on 4 vCPUs (AMD EPYC).", "HSE06 single point with band energies (8 atoms, 108 k-points, bands at 1 k-point): 14 s on 16 vCPUs (AMD EPYC).", "HSE06 single point, 3 runs (cell with vacuum): from 59 s (24 atoms, 12 k-points) to 2.7 min (32 atoms, 9 k-points) on 16 vCPUs (AMD EPYC), summing to 6.3 min.", "Together these used 4.3 vCPU-hours.", "These runs were for 3 cuts of its faces together."]}}